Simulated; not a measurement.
{"formula": "MnSn(BO3)2", "space_group": "R-3", "property": "infrared spectrum", "method": {"name": "r²SCAN+U (U = 1.7 eV on Mn), from the harmonic vibrations at Γ and the Born charges, with those charges from Berry phases, and with the electronic permittivity in HSE06", "program": "dft", "known_error": "In our tests of r²SCAN on 200 measured infrared and Raman lines of 41 crystals, half of the frequencies were within 1.6% and nine in ten within 7%, soft ones worst, but no intensity was compared with a measurement; none of those tests was on a magnet."}, "notes": ["By symmetry, the optical modes are 4Ag + 4Eg, seen in Raman spectra alone; and 5Au + 5Eu, seen in infrared spectra alone.", "The magnetic order has less symmetry than the atoms, and the modes are averaged over its domains, so any splitting that it causes is left out.", "The lines are at their harmonic, transverse frequencies. Stability away from Γ wasn't calculated. Intensities are areas, averaged over directions and for a mole of the formula as it's written. A relative one has the largest as 100, and is null where symmetry forbids the line. Brackets give the direction of the field that is absorbed. Only the main shares of the kinetic energy are given. A line with no motion named may still stretch bonds.", "The values leave out spin–orbit coupling.", "The remaining notes are on the crystal's structure and ground state.", "In our tests on oxides of divalent Mn or Ni, the gap in r²SCAN with a U was mostly too narrow, by up to 1.8 eV.", "r²SCAN+U can choose the wrong magnetic order, or give one to a crystal that really has none."], "caution": "Some of these results are doubtful; see the notes after them.", "structure": {"cell": {"a": 4.784, "c": 15.337}, "sites": [["Mn", "3a", 0, 0, 0], ["Sn", "3b", 0, 0, 0.5], ["B", "6c", 0, 0, 0.2449], ["O", "18f", 0.0132, 0.2941, 0.2459]], "relaxed_in": "r²SCAN+U (U = 1.7 eV on Mn)", "starting_structure": "a measured one from the Crystallography Open Database"}, "values": {"infrared_active_lines": 10, "strongest_line_cm-1": 1239, "its_intensity_km_per_mol": 5467, "total_intensity_km_per_mol": 8271, "highest_polar_longitudinal_frequency_cm-1": 1401, "lines": [{"frequency_cm-1": 174, "symmetry": "Eu (⊥ c)", "relative_intensity": 3, "raman_active": false, "kinetic_energy": "Mn 61%, O 21%, Sn 17%"}, {"frequency_cm-1": 193, "symmetry": "Au (∥ c)", "relative_intensity": 6, "raman_active": false, "kinetic_energy": "Mn 49%, O 46%"}, {"frequency_cm-1": 227, "symmetry": "Eu (⊥ c)", "relative_intensity": 7, "raman_active": false, "kinetic_energy": "O 63%, Sn 18%, Mn 18%"}, {"frequency_cm-1": 239, "symmetry": "Eg", "relative_intensity": null, "raman_active": true, "kinetic_energy": "O 88%", "motion": "shifts BO₃ groups"}, {"frequency_cm-1": 266, "symmetry": "Au (∥ c)", "relative_intensity": 0, "raman_active": false, "kinetic_energy": "Sn 42%, Mn 31%, O 26%"}, {"frequency_cm-1": 313, "symmetry": "Ag", "relative_intensity": null, "raman_active": true, "kinetic_energy": "O 87%", "motion": "shifts BO₃ groups"}, {"frequency_cm-1": 368, "symmetry": "Eu (⊥ c)", "relative_intensity": 17, "raman_active": false, "kinetic_energy": "O 67%, Sn 22%"}, {"frequency_cm-1": 380, "symmetry": "Eg", "relative_intensity": null, "raman_active": true, "kinetic_energy": "O 95%", "motion": "turns BO₃ groups"}, {"frequency_cm-1": 416, "symmetry": "Au (∥ c)", "relative_intensity": 4, "raman_active": false, "kinetic_energy": "O 70%, Sn 16%", "motion": "turns BO₃ groups"}, {"frequency_cm-1": 463, "symmetry": "Ag", "relative_intensity": null, "raman_active": true, "kinetic_energy": "O 77%, B 23%"}, {"frequency_cm-1": 645, "symmetry": "Eg", "relative_intensity": null, "raman_active": true, "kinetic_energy": "O 93%", "motion": "bends BO₃ groups"}, {"frequency_cm-1": 666, "symmetry": "Eu (⊥ c)", "relative_intensity": 4, "raman_active": false, "kinetic_energy": "O 90%", "motion": "bends BO₃ groups"}, {"frequency_cm-1": 713, "symmetry": "Au (∥ c)", "relative_intensity": 10, "raman_active": false, "kinetic_energy": "B 74%, O 26%", "motion": "bends BO₃ groups"}, {"frequency_cm-1": 738, "symmetry": "Ag", "relative_intensity": null, "raman_active": true, "kinetic_energy": "B 64%, O 36%", "motion": "bends BO₃ groups"}, {"frequency_cm-1": 945, "symmetry": "Ag", "relative_intensity": null, "raman_active": true, "kinetic_energy": "O 100%", "motion": "stretches B–O symmetrically"}, {"frequency_cm-1": 950, "symmetry": "Au (∥ c)", "relative_intensity": 0, "raman_active": false, "kinetic_energy": "O 100%", "motion": "stretches B–O symmetrically"}, {"frequency_cm-1": 1238, "symmetry": "Eg", "relative_intensity": null, "raman_active": true, "kinetic_energy": "B 76%, O 24%", "motion": "stretches B–O antisymmetrically"}, {"frequency_cm-1": 1239, "symmetry": "Eu (⊥ c)", "relative_intensity": 100, "raman_active": false, "kinetic_energy": "B 74%, O 26%", "motion": "stretches B–O antisymmetrically"}]}, "ground_state": {"method": "r²SCAN+U", "program": "dft", "energy_above_hull_meV_per_atom": 0, "magnetic_order": "antiferromagnetic"}, "notes_on_the_results": {"notes": ["The field's k-mesh was a little too coarse. So HSE06's response is corrected by half of the change that PBEsol+U shows from that mesh to a converged one, since HSE06's electronic permittivity changed by about that share in our tests. Uncorrected, the mean electronic permittivity is 3.29. In our tests HSE06's electronic permittivity was 5% below the measured one in MnO, and 7 to 25% below PBEsol+U's in four oxides.", "The Born charges, as means over directions and each element's atoms, are 2.55 for Mn, 4.19 for Sn, 2.22 for B and −1.86 for O."]}, "run_times": {"this_property": ["r²SCAN+U finite-difference Γ-point phonons with their ground state (20 atoms, 48 k-points, spin-polarised): 14 min on 16 vCPUs (AMD EPYC).", "r²SCAN+U single point with Berry-phase polarisation, 31 runs (20 atoms, 60 k-points, spin-polarised): 36 to 74 s each on 16 vCPUs, summing to 26 min.", "HSE06 single point (20 atoms, 18 k-points, spin-polarised): 15 s on 16 vCPUs (AMD EPYC).", "HSE06 DFPT permittivity and Born charges with their ground state (20 atoms, 18 k-points, spin-polarised): 11 min on 16 vCPUs (AMD EPYC).", "PBEsol+U single point (20 atoms, 48 k-points, spin-polarised): 11 s on 4 vCPUs (AMD EPYC).", "PBEsol+U single point (20 atoms, 200 k-points, spin-polarised): 13 s on 16 vCPUs (AMD EPYC).", "PBEsol+U single point with band energies, 2 runs (20 atoms, 200 k-points, spin-polarised): 12 s (bands at 22 k-points) and 18 s (bands at 186 k-points) on 16 vCPUs (AMD EPYC).", "PBEsol+U DFPT permittivity and Born charges with their ground state, 2 runs (20 atoms, spin-polarised): 38 s (18 k-points) and 4.3 min (72 k-points, 288-point k-mesh for the field's response in a reduced basis) on 16 vCPUs (AMD EPYC).", "Together these used 15 vCPU-hours."]}}